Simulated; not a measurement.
{"reaction": "GaMe2(OPh) → GaMe2 + OPh", "what": "Loss of OPh from dimethyl(phenoxo)gallium as a radical, in the gas", "ligands": {"Me": "methyl", "OPh": "phenoxo"}, "about": "Each species is calculated as one uncharged molecule in vacuum, in its lowest form found, whatever its form in a real solid, liquid or vapour. Molecules are chosen to fill series, and some have never been made.", "series": ["Loss of OPh from MMe2(OPh) as a radical, in the gas", "Loss of X from GaMe2X as a radical, in the gas"], "method": {"program": "The DFT code, in Gaussian basis sets, with all electrons and scalar relativity (X2C).", "structures": "Shapes, conformers and spins were searched with the learned potential OrbMol-v2. The lowest few of each spin were then relaxed in PBE0-D3(BJ), which also gave the harmonic vibrations. That used x2c-TZVPPall on C and H, and the energies' basis on other atoms.", "energies": "Single points on those structures, each with a search for lower electronic states, in x2c-TZVPPall (quadruple zeta from K on) with added diffuse functions, and with no counterpoise correction. Open shells are unrestricted, and so is a singlet where that lowers it. Each species has the spin that is lowest in ωB97M-V, which is the main method. ωB97M(2) is a double hybrid.", "CCSD(T)": "On restricted Hartree–Fock orbitals, in x2c-TZVPPall, plus MP2's change on going to x2c-QZVPPall with added diffuse functions. Hf to Hg instead have cc-pwCVTZ-PP and cc-pwCVQZ-PP, with core potentials. The valence is correlated, with any shells just under it, and the rest is frozen. It isn't extrapolated to a complete basis.", "thermal_terms": "An ideal gas at 1 bar, of rigid rotors with PBE0-D3(BJ)'s unscaled harmonic vibrations. The entropy of modes under about 100 cm⁻¹ is damped by Grimme's formula. Only one conformer counts, so entropies and free energies of floppy molecules are rough. All the methods share these terms, and the spin–orbit shift.", "charges_and_bond_orders": "Intrinsic charges and spin populations come from the DFT code's own form of intrinsic atomic orbitals, and bond orders are Wiberg–Mayer indices in similar orbitals.", "spin_orbit_coupling": "Only degenerate radicals' first-order lowering is counted, from their PBE0 orbitals, or for a free atom from the DFT code's built-in PBE atom."}, "check_against_measurements": "This reaction counts as unchecked, as the check had too few cases like it. On 36 measured main-group bond enthalpies (nearly all to H, halogens or alkyls, and none of them to Ga or In), ωB97M-V is off by a mean of 10 kJ/mol (3.1%), and passes the marks that were set beforehand.", "check_of_the_search": "Of 139 random reactions that were searched again, with 2.5 times the effort and other random starts, 0 of 263 species and 2 of 32 saddles came out over 4 kJ/mol lower. The largest fall in a barrier was 41 kJ/mol (13%). The reaction enthalpies moved by a mean of 0.1 kJ/mol (0.04%). That leaves out 1 whose repeat hadn't ended.", "products_less_reactants": {"enthalpy_at_298_K_kJ_per_mol": {"ωB97M-V": 339.2, "PBE0-D3(BJ)": 327.6, "r²SCAN-D4": 322.6, "ωB97M(2)": 349.1, "CCSD(T)": 349.3}, "agreement": "The 5 values agree on its sign. They span 27 kJ/mol, or 8% of ωB97M-V's.", "its_parts_kJ_per_mol": {"ωB97M-V electronic energy": 351.3, "spin–orbit shift": 0.0, "PBE0-D3(BJ) zero-point energy": -12.7, "heating to 298 K": 0.6}, "PBE0-D3(BJ)_entropy_at_298_K_J_per_mol_K": 172, "ωB97M-V_Gibbs_energy_at_1_bar_kJ_per_mol": {"298 K": 288, "500 K": 251, "700 K": 213}, "D3(BJ)_dispersion's_part_of_PBE0's_value_kJ_per_mol": 10.4}, "the_broken_bond_in_PBE0-D3(BJ)": {"ligand": "OPh", "distances_Å": {"Ga–O": 1.815}, "bond_order": 0.76, "relaxed_force_constant_N_per_m": 298, "ligand's_intrinsic_charge_e": -0.5, "ligand's_Bader_charge_e": -0.71, "electronic_energy_to_part_the_unrelaxed_fragments_kJ_per_mol": 371, "their_relaxation_afterwards_kJ_per_mol": {"the rest": -10, "the ligand": -23}}, "ceilings_on_the_rate": {"method": "A rough ceiling, as no path was searched: the equilibrium constant, times the rate at which the two products would rejoin if every collision of hard spheres 5 Å across did so, and at most kT/h. A barrier to rejoining, a change of spin or the need to line up makes the real rate lower, perhaps by powers of ten. It's the forward rate alone, in the high-pressure limit, so a small molecule at a reactor's pressure can be far slower, and a surface far faster. The rates aren't checked against measurements, and an error of 10 kJ/mol changes one 8-fold at 300 °C. The methods share their entropies, whose error can be tenfold too, and isn't in the spread.", "200 °C": {"log10_of_the_rate_per_s": {"ωB97M-V": -18.5, "PBE0-D3(BJ)": -17.2, "r²SCAN-D4": -16.6, "ωB97M(2)": -19.6, "CCSD(T)": -19.6}, "spread_across_methods_in_powers_of_ten": 2.9, "in_ωB97M-V": {"set_by": "the products' parting", "ΔH_kJ_per_mol": 338, "log10_of_the_prefactor_of_exp(−ΔH/RT)_per_s": 18.8}}, "300 °C": {"log10_of_the_rate_per_s": {"ωB97M-V": -11.9, "PBE0-D3(BJ)": -10.8, "r²SCAN-D4": -10.4, "ωB97M(2)": -12.8, "CCSD(T)": -12.8}, "spread_across_methods_in_powers_of_ten": 2.4, "in_ωB97M-V": {"set_by": "the products' parting", "ΔH_kJ_per_mol": 337, "log10_of_the_prefactor_of_exp(−ΔH/RT)_per_s": 18.8}}, "400 °C": {"log10_of_the_rate_per_s": {"ωB97M-V": -7.3, "PBE0-D3(BJ)": -6.4, "r²SCAN-D4": -6.0, "ωB97M(2)": -8.0, "CCSD(T)": -8.1}, "spread_across_methods_in_powers_of_ten": 2.1, "in_ωB97M-V": {"set_by": "the products' parting", "ΔH_kJ_per_mol": 336, "log10_of_the_prefactor_of_exp(−ΔH/RT)_per_s": 18.8}}}, "species": [{"species": "GaMe2(OPh)", "name": "dimethyl(phenoxo)gallium", "formula": "C8H11GaO", "spin": "singlet", "starts_relaxed": {"by the learned potential": 32, "by DFT, until clearly higher": 2}, "in_PBE0-D3(BJ)": {"bonds_to_the_centre": [{"ligand": "Me", "count": 2, "distances_Å": {"Ga–C": 1.94}, "bond_order": 0.9, "relaxed_force_constant_N_per_m": 247, "ligand's_intrinsic_charge_e": -0.28}, {"ligand": "OPh", "count": 1, "distances_Å": {"Ga–O": 1.815}, "bond_order": 0.76, "relaxed_force_constant_N_per_m": 298, "ligand's_intrinsic_charge_e": -0.5}], "angles_degrees": {"C–Ga–C": [135], "C–Ga–O": [110, 115]}, "centre's_charge_e": {"intrinsic": 1.05, "Bader": 1.47}, "dipole_moment_D": 2.51, "highest_filled_level_eV": -6.22, "orbital_gap_eV": 5.55, "zero_point_energy_kJ_per_mol": 437.0, "entropy_at_298_K_J_per_mol_K": 460, "strongest_harmonic_infrared_bands_[cm⁻¹,km/mol]": [[785, 154], [881, 86], [1310, 298], [1534, 168], [1663, 110]], "atoms_Å": "Ga 0.000 0.000 0.000; C -0.966 -1.629 0.421; H -0.299 -2.472 0.594; H -1.575 -1.472 1.313; H -1.643 -1.873 -0.399; C 1.879 0.484 -0.120; H 2.009 1.314 -0.815; H 2.243 0.806 0.858; H 2.484 -0.364 -0.442; C -1.150 3.204 -1.836; C -0.798 4.518 -2.093; C -0.100 5.263 -1.152; C 0.237 4.675 0.058; C -0.113 3.361 0.325; C -0.805 2.607 -0.623; O -1.169 1.335 -0.382; H -1.695 2.618 -2.565; H -1.072 4.966 -3.041; H 0.174 6.289 -1.358; H 0.776 5.244 0.807; H 0.137 2.908 1.278"}}, {"species": "GaMe2", "name": "dimethylgallium", "formula": "C2H6Ga", "spin": "doublet", "⟨S²⟩_in_ωB97M-V": 0.752, "starts_relaxed": {"by the learned potential": 16, "by DFT, until clearly higher": 1}, "in_PBE0-D3(BJ)": {"bonds_to_the_centre": [{"ligand": "Me", "count": 2, "distances_Å": {"Ga–C": 1.987}, "bond_order": 0.91, "relaxed_force_constant_N_per_m": 194, "ligand's_intrinsic_charge_e": -0.29}], "angles_degrees": {"C–Ga–C": [119]}, "centre's_charge_e": {"intrinsic": 0.59, "Bader": 0.81}, "centre's_intrinsic_spin_population": 0.76, "dipole_moment_D": 0.6, "highest_filled_level_eV": -4.92, "orbital_gap_eV": 3.0, "zero_point_energy_kJ_per_mol": 183.1, "entropy_at_298_K_J_per_mol_K": 323, "strongest_harmonic_infrared_bands_[cm⁻¹,km/mol]": [[501, 15], [542, 47], [774, 46], [3034, 21], [3117, 23]], "atoms_Å": "Ga 0.000 0.000 0.000; C -1.288 1.513 0.033; H -2.284 1.221 0.361; H -0.901 2.288 0.702; H -1.352 1.936 -0.973; C 1.880 0.365 -0.533; H 2.501 -0.528 -0.547; H 2.306 1.087 0.170; H 1.880 0.819 -1.527"}}, {"species": "OPh", "name": "phenoxyl radical", "formula": "C6H5O", "smiles": "[O]c1ccccc1", "spin": "doublet", "⟨S²⟩_in_ωB97M-V": 0.799}], "run_times": ["search over shapes, conformers and spins, with the learned potential OrbMol-v2, 3 runs (9 to 21 atoms): 22 to 109 s each on 4 vCPUs (AMD EPYC, Intel Xeon).", "PBE0-D3(BJ) relaxations and vibrations, in the DFT code (21 atoms): 262 s on 8 vCPUs (AMD EPYC).", "single points in four functionals, with PBE0's charges and bond orders, in the DFT code (21 atoms): 156 s on 8 vCPUs (AMD EPYC).", "PBE0-D3(BJ) relaxations and vibrations, in the DFT code, 2 runs (9 to 12 atoms): 87 to 124 s each on 4 vCPUs (AMD EPYC).", "single points in four functionals, with PBE0's charges and bond orders, in the DFT code, 2 runs (9 to 12 atoms): 61 to 112 s each on 4 vCPUs (AMD EPYC).", "CCSD(T) in a triple-zeta basis, and MP2 in a quadruple-zeta one, in the DFT code (21 atoms): 419 s on 32 vCPUs (AMD EPYC).", "CCSD(T) in a triple-zeta basis, and MP2 in a quadruple-zeta one, in the DFT code (9 atoms): 42 s on 8 vCPUs (AMD EPYC).", "CCSD(T) in a triple-zeta basis, and MP2 in a quadruple-zeta one, in the DFT code (12 atoms): 214 s on 16 vCPUs (AMD EPYC).", "PBE0-D3(BJ) single points of the two unrelaxed fragments, in the DFT code (9 atoms): 9 s on 8 vCPUs (AMD EPYC)."]}